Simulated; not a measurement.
{"series": "The residual resistivity of amorphous Mo–N–O with about 10 at.% O", "what_changes": "the share of N, in place of Mo", "about": "These values are gathered from the members' own records, and the series may have further members that aren't given here. A pair of members is compared in the methods that have both. The methods disagree on it if two put it in opposite orders, each by more than any stated margin, and it's otherwise too close to tell if one is within that margin. Signs are counted likewise. A percentage is null where the mean size is within the margin. Agreement between methods doesn't show that they're right.", "quantities": [{"quantity": "the residual resistivity, in µΩ·cm", "methods_and_checks": ["The Kubo–Greenwood formula on plane-wave DFT in VASP, with our own extrapolation from an added scattering rate η to none, in three glasses of about 140 atoms that a learned potential quenched, with their atoms at rest after relaxations by a learned potential and then PBEsol. The cells' scatter leaves a value unsure by several per cent or more, in all the methods alike, so close members' order is unsure. We haven't tested the size of the glass's cell, or the speed of its quench. This method missed its lab check on glasses. r²SCAN (or PBEsol, for one with moments) was off by a factor of 1.5 on average, where our limit for passing is 1.35, against the measured resistivities of 14 amorphous alloys of transition metals with Si, Al or N. It was too low for 12 of them, and sevenfold too low for the richest in Si. It also put two of Ti with Si in the wrong order, among three pairs that differ only in composition. All were of two elements, only one had N, and none had Cu, Ru, Rh, Ir, B, C, O or two transition metals."], "members": [{"member": "17.9 at.% N", "r²SCAN": 156.0, "PBEsol": 148.0, "LDA": 147.0}, {"member": "35.7 at.% N", "note": "A relaxation stopped early, with forces of up to 0.15 eV/Å and pressures of up to 0.1 GPa.", "r²SCAN": 233.0, "PBEsol": 216.0, "LDA": 215.0}], "agreement": {"margin": 10.0, "all methods": {"on_each_member's_sign": {"agree": 2, "disagree": 0}, "on_each_pair's_order": {"agree": 1, "disagree": 0}}, "PBEsol against r²SCAN": {"on_each_member's_sign": {"agree": 2, "disagree": 0}, "on_each_pair's_order": {"agree": 1, "disagree": 0}, "mean_difference": -12.5, "mean_absolute_difference_as_percent_of_the_mean_size": 6.4, "mean_absolute_difference_in_changes_between_members_as_percent_of_their_mean_size": 11.7}, "LDA against r²SCAN": {"on_each_member's_sign": {"agree": 2, "disagree": 0}, "on_each_pair's_order": {"agree": 1, "disagree": 0}, "mean_difference": -13.5, "mean_absolute_difference_as_percent_of_the_mean_size": 6.9, "mean_absolute_difference_in_changes_between_members_as_percent_of_their_mean_size": 11.7}}}]}